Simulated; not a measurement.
{"formula": "Y5ScIn3", "space_group": "P-62m", "property": "magnetic ground state among collinear orders", "method": {"name": "r²SCAN", "program": "dft", "known_error": "On metals with no moment on V to Ni or in an f shell in our tests, it told rightly whether a magnet has a net moment or is an antiferromagnet in 4 of 7, gave moments to 7 of 18 that have no magnetic order, and made weak magnets' moments several times too large. Its competing phases and elements may have used any of our builds. Put on one zero, their energies agreed within 0.13 meV per atom in nine of ten, but about one magnetic run in fifty ended in another state."}, "notes": ["The moments are spins alone, and a site's is that within a sphere whose radius is about 0.4 of its atom's shortest bond.", "A label such as Y3 counts that element's sites, in the structure's order.", "The polarisation is averaged over about 0.1 eV.", "r²SCAN can give a metal moments that are too large, or that the real one lacks, and can choose the wrong order."], "caution": "Some of these results are doubtful; see the notes after them.", "values": {"magnetic_order": "ferromagnetic", "kind_of_order_is_decided_in_this_method": true, "net_moment_μB_per_formula_unit": 2.69, "magnetisation_T": 0.13, "site_moments_μB": {"Y3": 0.27, "Y2": 0.16, "Y1": 0.18, "Sc": 0.54, "In2": -0.05, "In1": -0.06}, "spin_polarisation_at_fermi_level_percent": 63, "list_of_orders": [{"order": "parallel spins", "energy_meV_per_magnetic_atom": 0}, {"order": "spins opposed in none of the Y–Y pairs at 3.34 Å, 1/3 at 5.35 Å and 1/3 of the Sc–Y pairs at 5.35 Å", "energy_meV_per_magnetic_atom": 9.4}, {"order": "spins opposed in half of the Y–Y pairs at 3.34 Å, none at 5.35 Å and none of the Sc–Y pairs at 5.35 Å", "energy_meV_per_magnetic_atom": 11.0}]}, "structure": {"cell": {"a": 9.264, "c": 6.688}, "sites": [["Y", "3f", 0.3081, 0, 0], ["Y", "3g", 0.6688, 0, 0.5], ["Y", "4h", "1/3", "2/3", 0.2401], ["Sc", "2e", 0, 0, 0.2751], ["In", "3f", 0.648, 0, 0], ["In", "3g", 0.3317, 0, 0.5]], "relaxed_in": "r²SCAN", "starting_structure": "a calculated one from the Alexandria database"}, "ground_state": {"method": "r²SCAN", "program": "dft", "energy_above_hull_meV_per_atom": 11}, "notes_on_the_results": {"notes": ["By their coarse meshes of k-points, the list's energies can be several meV off.", "The crystal's relaxation began in space group P6_3/mcm with 18 atoms in the primitive cell, and didn't keep that symmetry.", "This is the lowest state found from 18 collinear starts. The list's distances and energies, per magnetic atom, are from rougher runs with fewer k-points, on the structure to which parallel spins first relaxed. With the two compared states relaxed and with the full k-points, the best other state of short period (spins opposed in none of the Y–Y pairs at 3.34 Å, 2/3 at 5.35 Å and 1/3 of Sc–Y at 5.35 Å) lies 30 meV per magnetic atom higher. An order that turns over less often, as with two layers up and two down, or unevenly, as with one spin in four, lies closer to parallel spins, at +9.4 meV per magnetic atom in the rougher runs, but isn't counted as the best other state. At least one more order whose period is longer than the shortest in its direction lies closer too, and isn't counted either. The list leaves out further states, from +13.6 up. The atoms that count as magnetic here are 2/5 of the Y and all of the Sc.", "Parallel spins gain 18.4 meV per magnetic atom by a distortion that changes the crystal's symmetry, to which an opposed order led.", "Another order, which lay 13.6 meV per magnetic atom above parallel spins in the rougher runs, has no final run on this state's structure. So their lead may be smaller."]}}